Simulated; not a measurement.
{"formula": "Li3Nb4O12", "space_group": "P1", "property": "Bader charges", "method": {"name": "r²SCAN, with Bader's analysis of the density", "program": "our DFT code", "known_error": "In our tests on over 100 crystals, our DFT code's and VASP's mean charges of an element differed by 0.01 e in the median, and by about 0.3 e at most, in perchlorates, where our DFT code's match a calculation with all the electrons."}, "notes": ["Sites are numbered by element in the order of the structure's list, and are given only where an element's atoms differ by 0.05 e or more.", "A Bader charge is not an oxidation state: in a salt it's usually smaller, and in an alloy it also counts how the atoms share the space.", "Our own script averages the atoms' charges, and gives any maximum of the density on a bond between two like atoms of a non-metal or metalloid to those atoms.", "The remaining notes are on the crystal's structure and ground state.", "Where the moments lie on non-metals, the gap in r²SCAN can be far narrower than a hybrid functional's.", "r²SCAN can choose the wrong magnetic order, or give one to a crystal that really has none."], "caution": "The crystal's structure or ground state is in some doubt; see the notes after the results.", "values": {"mean_charges_e": {"Li": 0.91, "Nb": 2.88, "O": -1.19}, "charges_of_unlike_sites_e": {"O1": -1.12, "O2": -1.24, "O3": -1.21, "O4": -1.25, "O5": -1.27, "O6": -0.81, "O7": -1.25, "O8": -1.21, "O9": -1.26, "O10": -1.22, "O11": -1.14, "O12": -1.27}, "mean_basin_volumes_Å3": {"Li": 3.1, "Nb": 9.1, "O": 14.1}}, "structure": {"cell": {"a": 5.144, "b": 5.172, "c": 9.713, "alpha": 75.17, "beta": 75.68, "gamma": 60.6}, "sites": [["Li", "1a", 0, 0, 0], ["Li", "1a", 0.2586, 0.2603, 0.241], ["Li", "1a", 0.7342, 0.7717, 0.7417], ["Nb", "1a", 0.0666, 0.1506, 0.6737], ["Nb", "1a", 0.3401, 0.3747, 0.9182], ["Nb", "1a", 0.6148, 0.6181, 0.1674], ["Nb", "1a", 0.8782, 0.8715, 0.404], ["O", "1a", 0.0699, 0.4905, 0.5646], ["O", "1a", 0.0906, 0.7401, 0.82], ["O", "1a", 0.2409, 0.8649, 0.3079], ["O", "1a", 0.3356, 0.106, 0.8185], ["O", "1a", 0.3516, 0.5954, 0.0679], ["O", "1a", 0.4881, 0.89, 0.5723], ["O", "1a", 0.6012, 0.9837, 0.0635], ["O", "1a", 0.6086, 0.2311, 0.3081], ["O", "1a", 0.7254, 0.3588, 0.8178], ["O", "1a", 0.8619, 0.6031, 0.3103], ["O", "1a", 0.8645, 0.0648, 0.5705], ["O", "1a", 0.988, 0.3523, 0.066]], "relaxed_in": "r²SCAN", "starting_structure": "a calculated one from the Materials Project"}, "ground_state": {"method": "r²SCAN", "program": "our DFT code", "energy_above_hull_meV_per_atom": 87, "magnetic_order": "antiferromagnetic", "kind_of_order_is_decided_in_this_method": false}, "notes_on_the_results": {"notes": ["The remaining notes are on the crystal's structure and ground state.", "The crystal's relaxation began in space group R3 with 19 atoms in the primitive cell, and didn't keep that symmetry.", "Against the structure on which the magnetic orders were first compared, the lowest one's relaxation strains the crystal by up to 1.3% and shifts atoms by up to 0.19 Å."]}, "run_times": {"this_property": ["Our DFT code, r²SCAN single point with Bader charges (38 atoms, 256 k-points, spin-polarised): 3.6 min on 16 vCPUs (AMD EPYC)."]}}